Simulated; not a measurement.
{"series": "Capture at the levels of La_Zr–H_i in Hf₀.₅Zr₀.₅O₂ in hafnia's polar orthorhombic form, with Hf and Zr in alternate (001) planes", "what_changes": "the charge", "about": "These values are gathered from the members' own records, and the series may have further members that aren't given here. A pair of members is compared in the methods that have both. The methods disagree on it if two put it in opposite orders, each by more than any stated margin, and it's otherwise too close to tell if one is within that margin. Signs are counted likewise. A percentage is null where the mean size is within the margin. Agreement between methods doesn't show that they're right.", "quantities": [{"quantity": "the level above the valence band, in eV", "methods_and_checks": ["DFT, in supercells of 120 to 224 sites, with the screened hybrid HSE06, r²SCAN with 1/ε∞ of exact exchange (DD-r²SCAN), the middle-range hybrid HISS and plain r²SCAN. Each has its own band edges and its own curves, along the line between the two charges' minima. A small v is a vacancy. HSE06's levels passed their lab check, missing 55 measured ones, mostly in Si, Ge and GaN, by 0.13 eV on average (10% of the gap), while HISS's and r²SCAN's failed it. HSE06's differences within a host missed by 0.14 eV, nearly their own mean size, its only three in oxides were about 0.4 eV too shallow, and no gate oxide or silicon nitride was checked."], "members": [{"member": "(+2/+1)", "note": "Its own record has further notes. It's outside the gap in r²SCAN. The search for starts, in HSE06 or r²SCAN, met a state well under its own lowest La_Zr–H_i(+2), at this charge or another, in which the host had rearranged further or another defect had formed. That state wasn't taken as a start. The search for starts, in HSE06 or r²SCAN, met a state well under its own lowest La_Zr–H_i(+1), at this charge or another, in which the host had rearranged further or another defect had formed. That state wasn't taken as a start.", "HSE06": 0.49, "DD-r²SCAN": 0.89, "HISS": 0.97, "r²SCAN": -0.1}, {"member": "(+1/0)", "note": "Its own record has further notes. The search for starts, in HSE06 or r²SCAN, met a state well under its own lowest La_Zr–H_i(+1), at this charge or another, in which the host had rearranged further or another defect had formed. That state wasn't taken as a start.", "HSE06": 0.64, "HISS": 1.08, "r²SCAN": 0.06}, {"member": "(0/-1)", "note": "-1 is never the stable charge. Its own record has further notes. It's outside the gap in r²SCAN.", "HSE06": 5.39, "DD-r²SCAN": 5.8, "HISS": 6.09, "r²SCAN": 4.54}]}, {"quantity": "the mean of the two charges' relaxation energies, in eV", "methods_and_checks": ["DFT, in supercells of 120 to 224 sites, with the screened hybrid HSE06, r²SCAN with 1/ε∞ of exact exchange (DD-r²SCAN), the middle-range hybrid HISS and plain r²SCAN. Each has its own band edges and its own curves, along the line between the two charges' minima. A small v is a vacancy. These missed their lab check: 20 in HSE06, mostly in GaN, were too large by 0.17 eV on average (53% of their mean), as an offset and not a factor, though changes within a host were good to 28%."], "members": [{"member": "(+2/+1)", "note": "Its own record has further notes. HSE06's, DD-r²SCAN's, HISS's and r²SCAN's rest on an extended curve.", "HSE06": 1.24, "DD-r²SCAN": 1.25, "HISS": 1.4}, {"member": "(+1/0)", "note": "Its own record has further notes. HSE06's, DD-r²SCAN's and r²SCAN's rest on an extended curve.", "HSE06": 1.33, "DD-r²SCAN": 1.4, "HISS": 1.53}, {"member": "(0/-1)", "note": "-1 is never the stable charge. Its own record has further notes. HSE06's, DD-r²SCAN's, HISS's and r²SCAN's rest on an extended curve.", "HSE06": 0.9, "HISS": 0.96}]}, {"quantity": "the classical barrier to capturing an electron, in eV, where the level is in the gap and the curves give one under 2.5", "methods_and_checks": ["DFT, in supercells of 120 to 224 sites, with the screened hybrid HSE06, r²SCAN with 1/ε∞ of exact exchange (DD-r²SCAN), the middle-range hybrid HISS and plain r²SCAN. Each has its own band edges and its own curves, along the line between the two charges' minima. A small v is a vacancy. These missed their lab check: half of 16 in HSE06 were 0.12 to 2.3 eV where the measured activation energy is under 0.09, so a high one doesn't show that the real capture is slow."], "members": [{"member": "(+2/+1)", "note": "Its own record has further notes. HSE06's rests on an extended curve."}, {"member": "(+1/0)", "note": "Its own record has further notes."}, {"member": "(0/-1)", "note": "-1 is never the stable charge. Its own record has further notes. HSE06's and DD-r²SCAN's rest on an extended curve.", "DD-r²SCAN": 0.04, "HISS": 0.08}]}, {"quantity": "the classical barrier to capturing a hole, in eV, where the level is in the gap and the curves give one under 2.5", "methods_and_checks": ["DFT, in supercells of 120 to 224 sites, with the screened hybrid HSE06, r²SCAN with 1/ε∞ of exact exchange (DD-r²SCAN), the middle-range hybrid HISS and plain r²SCAN. Each has its own band edges and its own curves, along the line between the two charges' minima. A small v is a vacancy. These missed their lab check: half of 16 in HSE06 were 0.12 to 2.3 eV where the measured activation energy is under 0.09, so a high one doesn't show that the real capture is slow."], "members": [{"member": "(+2/+1)", "note": "Its own record has further notes. HSE06's, DD-r²SCAN's and HISS's rest on an extended curve.", "HSE06": 0.09, "DD-r²SCAN": 0.02, "HISS": 0.03}, {"member": "(+1/0)", "note": "Its own record has further notes. HSE06's, DD-r²SCAN's and r²SCAN's rest on an extended curve.", "HSE06": 0.06, "DD-r²SCAN": 0.01, "HISS": 0.02}, {"member": "(0/-1)", "note": "-1 is never the stable charge. Its own record has further notes. HSE06's is over 2.5."}]}]}